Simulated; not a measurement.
{"fragment": "NHN", "formula": "HN2", "face": "HfN(100)", "about": "Part of a network of reactions for the thermal atomic layer deposition of HfN on itself. The slab was cut from the crystal at rev-vdW-DF2's lattice (a = 4.529 Å), and is 6.9 Å thick, with its lowest 50% of atoms held and Hf and N outermost. In rev-vdW-DF2 it had the lowest surface energy of 6 endings with the film's own formula, of 6 low-index faces that aren't polar, each in its smallest cell. In rev-vdW-DF2's tests of this slab with Cl, CO and an adatom, a finer k-mesh than the energies' moved an energy of adsorption by up to 0.02 eV (1.1%), a wider cell (where the site was the same) by 0.01 eV (0.6%), and more held layers by 0.07 eV (3.0%), where the percentages are of those energies' mean size. Its low work function can bring the program's warning of density in the vacuum, but 7.5 Å more vacuum moved the energies of NH₃, NH₂ and Br by at most 0.001 eV (0.1% of their binding). Vibrations are taken on a rigid slab, so by the reduced mass the stretch of a bond to one of its N, other than H's, can be a quarter or more too low.", "method": "Plane-wave PAW DFT. rev-vdW-DF2 made the structures and vibrations, from starts that learned potentials proposed, and r²SCAN+rVV10, optB88-vdW and RPBE are single points on those structures. optB88-vdW is close kin to rev-vdW-DF2, so their agreement shows little, and RPBE has no dispersion, so it binds large fragments too weakly. A star marks what is adsorbed. Each fragment is alone in its cell on a clean face, where a film that grows is crowded and rough. Energies are electronic, with no zero-point energy unless they say so. The slab is Hf40N40, with its lowest 40 atoms held, in a cell of 1.03 nm² by 22.5 Å, with a dipole correction. Its k-mesh is 2×2 shifted for structures and 3×3 for energies, which are extrapolated from a Gaussian smearing of 0.2 eV. Each energy had a search for lower electronic states. rev-vdW-DF2's also tested for a magnet, and the other methods have spin only where it found one. Free molecules and solids were relaxed in rev-vdW-DF2 too, in cells and meshes of their own, and each method has one cutoff for them and the slab. Atoms count as bonded within 1.22 times the sum of their covalent radii plus 0.1 Å, and hollows of different stacking aren't told apart. Wavenumbers are with the slab held still, so by the reduced mass the stretch of a bond to one of its atoms is too low, by up to about half where that atom is much the lighter.", "search": "The learned potential PET-MAD relaxed 40 starts, which were made by docking it at random sites. It then tried 16 changes to the lowest. Another learned potential relaxed 96 more starts. DFT relaxed 2 of the proposed structures.", "known_errors": ["Against 9 binding energies of H, O and small molecules on Ru, Rh and Ir, derived from measurements, the mean absolute error was 0.33 eV (29% of the mean size) in rev-vdW-DF2, 0.49 (43%) in r²SCAN+rVV10, 0.33 (29%) in optB88-vdW and 0.29 (25%) in RPBE. In rev-vdW-DF2, all of them were too strong. RPBE's error is mostly that of NH₃ and two alkanes, which it binds too weakly or not at all. In rev-vdW-DF2, 7 differences between them of over 0.2 eV (0.61 on average) were 25% off, and 100% had the right sign. So rev-vdW-DF2 missed our pass mark (0.2 eV and 25%, with differences under 50% off and 85% right in sign). Trends between faces are barely tested. No measured case had a halogen, a precursor or a large ligand, or was on Mo or a compound.", "A random 75 early fragments were searched again, about three times as hard and from another seed. In rev-vdW-DF2 that found a state over 0.1 eV lower (3% of a mean formation energy) in 6 of them, by at most 0.8 eV. The larger ones among them had had about 50 to 65 starts on PET-MAD, where later ones have 112."], "formation_energy_eV": {"reaction": "2 NH3(g) → NHN* + 2.5 H2(g)", "rev-vdW-DF2": 0.88, "r²SCAN+rVV10": 0.83, "optB88-vdW": 0.64, "RPBE": 1.47, "range": "0.83 eV, 87% of their mean size (0.24 eV without RPBE)", "signs": "agree"}, "in_rev-vdW-DF2": {"bonded": "N to 2 Hf; N to 1 Hf", "bonds_to_the_slab_Å": {"N1–Hf(s)": [2.0, 2.59], "N2–Hf(s)": [2.12]}, "own_bonds_Å": {"N1–N2": 1.33, "N2–H3": 1.03}, "bader_charge_e": -1.17, "bader_charges_e": {"N1": -0.75, "N2": -0.76, "H3": 0.34}, "work_function_eV": {"clean": 2.87, "with_it": 3.05}, "d_band_centre_of_the_bonded_atoms_when_clean_eV": 1.44, "largest_move_of_a_slab_atom_Å": 0.31, "wavenumbers_cm-1": "145 230 382 464 476 517 1119 1282 3290", "poses_and_their_eV_above_it_on_the_structures_mesh": [["N to 2 Hf; N to 1 Hf", 0.0], ["N to 2 Hf (×2)", 0.41]], "structure_Å": "N1 0.00 0.00 1.82; N2 -1.22 -0.40 2.16; H3 -1.39 -0.47 3.17; Hf(s) 1.01 0.34 0.13; Hf(s) -1.89 -0.63 0.16"}, "run_times": ["a search for a fragment's poses with the learned potential PET-MAD (83 atoms): 103 s on 16 vCPUs (Intel Xeon).", "relaxations with a learned potential, and not DFT (83 atoms): 8 s on one shared H100.", "rev-vdW-DF2 relaxation of a slab, 3 runs (80 to 83 atoms): 41 to 165 s each on 16 vCPUs (AMD EPYC, Intel Xeon).", "rev-vdW-DF2 single point on a slab, with a search for lower electronic states, 3 runs (80 to 83 atoms): 29 to 489 s each on 16 vCPUs (AMD EPYC).", "r²SCAN+rVV10 single point on a slab, with a search for lower electronic states, 2 runs (80 to 83 atoms): 308 to 399 s each on 16 vCPUs (Intel Xeon).", "optB88-vdW single point on a slab, with a search for lower electronic states, 2 runs (80 to 83 atoms): 90 to 164 s each on 16 vCPUs (AMD EPYC, Intel Xeon).", "RPBE single point on a slab, with a search for lower electronic states, 2 runs (80 to 83 atoms): 51 to 58 s each on 16 vCPUs (AMD EPYC).", "rev-vdW-DF2 force constants of an adsorbate by finite differences in the DFT code (83 atoms): 289 s on 16 vCPUs (Intel Xeon)."]}